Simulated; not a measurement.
{"formula": "EuRhSi3", "space_group": "I4mm", "property": "surface energy and work function", "of": {"face": "(0 0 1)", "terminations": ["Rh, with 2 Si at 1.07 Å beneath it as cut", "Eu, with Si at 0.86 Å beneath it as cut"]}, "method": {"name": "r²SCAN on a slab", "program": "dft", "known_error": "In our r²SCAN tests on four faces of Fe and Ni, work functions were 0.25 to 1.0 eV too low, and Fe's mean surface energy matched measurement; other magnets' are untested."}, "notes": ["The slab was started in the crystal's magnetic order, and no other was tried at the face.", "The surface stress is rough: in our test on one face of a metal, it went from 0.8 to 1.9 N/m with the mesh and the thickness.", "The moments are sizes, for each element's outermost atoms, however deep those lie. Each is within a sphere whose radius is about 0.4 of its atom's shortest bond, so a change in that bond at the face changes the value by that alone.", "The cut breaks 22.7 Eu–Rh (3.33 Å), 22.7 Eu–Si (3.33 Å) and 5.7 Rh–Si (2.37 Å) bonds per nm², for the two new faces together.", "The slab's two sides differ, so its energy and stress are their means, and any pair of numbers is in the order of the terminations.", "The slab is bare and stoichiometric. A learned potential (PET-OMat) chose its cut and starting positions, from which r²SCAN relaxed it, with its middle held. A reconstruction may have been missed, and no other thickness was tried.", "The remaining notes are on the crystal's structure and ground state.", "r²SCAN puts Eu's filled 4f levels too high, which narrows the gap of a compound of divalent Eu or closes it, and its volume can be 5% too small. It also binds trivalent Eu too weakly, by about 0.6 eV for each Eu atom beyond its usual error, in our test against measurement.", "r²SCAN can choose the wrong magnetic order in a metal."], "structure": {"cell": {"a": 4.2, "c": 9.883}, "sites": [["Eu", "2a", 0, 0, 0], ["Rh", "2a", 0, 0, 0.347], ["Si", "2a", 0, 0, 0.5869], ["Si", "4b", 0, 0.5, 0.2382]], "relaxed_in": "r²SCAN", "starting_structure": "a calculated one from the Materials Project", "slab": {"atoms": 20, "thickness_A": 19.8, "surface_cell": {"a": 4.2, "b": 4.2, "gamma": 90.0}}}, "values": {"mean_surface_energy_J_per_m2": 1.49, "work_function_eV": [4.45, 2.45], "mean_tensile_surface_stress_averaged_over_directions_N_per_m": 1.3, "outer_atoms_move_out_from_slab_middle_A": [{"Rh": -0.03}, {"Eu": -0.11}], "moment_within_spheres_of_topmost_atoms_μB": [{"Eu": 6.67}, {"Eu": 6.8}], "their_moment_within_spheres_in_the_crystal_μB": [{"Eu": 6.66}, {"Eu": 6.66}]}, "ground_state": {"method": "r²SCAN", "program": "dft", "energy_above_hull_meV_per_atom": 0, "magnetic_order": "antiferromagnetic"}, "run_times": {"this_property": ["The learned potential PET-OMat, first guess at the structure, which DFT may not use (10 atoms): 10 s on 4 vCPUs (AMD EPYC).", "The learned potential PET-OMat, screening and relaxations of candidate slabs, 3 runs (at most 96 atoms): from 25 s (1 face) to 3.1 min (12 faces) on 16 vCPUs, summing to 4.8 min.", "r²SCAN relaxation in a fixed cell, 4 runs (spin-polarised, cell with vacuum): from 54 s (20 atoms, 81 k-points, 4 steps) to 4.0 min (30 atoms, 36 k-points, 5 steps) on 16 vCPUs (Intel Xeon), summing to 9.8 min.", "r²SCAN single point, 7 runs (spin-polarised): from 27 s (10 atoms, 1,183 k-points) to 6.2 min (30 atoms, 78 k-points, cell with vacuum) on 16 vCPUs (Intel Xeon), summing to 14 min.", "Together these used 7.8 vCPU-hours.", "These runs were for 4 cuts of its faces together."]}}